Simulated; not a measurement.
{"formula": "Cs2PbCo3F12", "space_group": "P-1", "property": "orbital make-up of the electronic states", "method": {"name": "r²SCAN+U (U = 2.3 eV on Co), with Löwdin's projections of the states", "program": "our DFT code", "known_error": "In our tests on eleven compounds of Cr to Ni, VASP's U, which acts on other orbitals than our DFT code's, gave the d states 1 to 9 points more of the valence edge, in one made the lowest empty state another band's, and moved the d states' centre up by up to 0.4 eV and the anion's p down by up to 0.6 in the five where those were compared, while another choice of orbitals often changes a share by 10 to 60% of itself."}, "notes": ["Our DFT code projects the states on free atoms' orbitals, made orthogonal by Löwdin's method, and our own script averages over energy, so counts and shares are approximate.", "A shell's centre is the mean energy of the middle 80% of its filled states, over all its element's atoms, and its marks are the means around their 10% and 90% points. Its count includes its share of the bonds, so a formally empty shell has one too.", "What a shell has below the lowest energy that is counted, as in the 2s bands of N, O and F, is left out, so its count can be short.", "Energies are from the valence-band top, and states are counted down to −12 eV, or −17 for Cs 5p and Pb 6s. A shell may have gaps between its marks, so its centre is a mean and needn't be a level. Weight in a distant band can pull a mark far out, and the centre too.", "The U lowers the filled states of the shell that it acts on and raises the empty ones, so these figures depend on its size.", "The shares of the highest filled and the lowest empty state are means over any states that are degenerate with them. Those within 0.3 eV can differ, since a flatter band nearby can outweigh that state.", "The rest of the states lies in shells that aren't named, such as most elements' outer s, or in no orbital, as between the atoms. Most metals' empty p shells aren't projected on, so their neighbours' counts and shares take in part of that weight.", "The empty d shell of Cs isn't projected on, so the other atoms' shares take in part of that weight.", "These states are calculated without spin–orbit coupling, which would split Cs 5p and Pb 6p.", "The remaining notes are on the crystal's structure and ground state.", "In our tests on five chlorides and bromides, the gap in r²SCAN with a U was up to 1.5 eV too narrow. We have tested no fluoride, whose gap may be several eV too narrow.", "r²SCAN+U can choose the wrong magnetic order, or give one to a crystal that really has none.", "With a U, an order of the d orbitals can distort a crystal far more than it really does."], "caution": "The crystal's structure or ground state is in some doubt; see the notes after the results.", "structure": {"cell": {"a": 7.314, "b": 7.317, "c": 7.54, "alpha": 91.52, "beta": 118.14, "gamma": 119.04}, "sites": [["Cs", "2i", 0.234, 0.3983, 0.6238], ["Pb", "1a", 0, 0, 0], ["Co", "1c", 0, 0.5, 0], ["Co", "1d", 0.5, 0, 0], ["Co", "1f", 0.5, 0, 0.5], ["F", "2i", 0.1626, 0.7535, 0.9167], ["F", "2i", 0.2081, 0.6844, 0.2945], ["F", "2i", 0.2151, 0.4157, 0.0425], ["F", "2i", 0.2785, 0.1114, 0.3761], ["F", "2i", 0.3711, 0.1705, 0.9532], ["F", "2i", 0.385, 0.9099, 0.7033]], "relaxed_in": "r²SCAN+U (U = 2.3 eV on Co)", "starting_structure": "a calculated one from the Alexandria database"}, "values": {"filled_shells": {"Cs 5p": {"electrons_per_atom": 6.0, "centre_eV": -6.75, "lower_mark_eV": -7.1, "upper_mark_eV": -5.6}, "Pb 6s": {"electrons_per_atom": 1.9, "centre_eV": -5.65, "lower_mark_eV": -7.9, "upper_mark_eV": -1.5}, "Pb 6p": {"electrons_per_atom": 0.6, "centre_eV": -4.65, "lower_mark_eV": -6.3, "upper_mark_eV": -3.2}, "Co 3d": {"electrons_per_atom": 6.8, "centre_eV": -4.85, "lower_mark_eV": -8.3, "upper_mark_eV": -0.8}, "F 2p": {"electrons_per_atom": 5.7, "centre_eV": -4.04, "lower_mark_eV": -6.3, "upper_mark_eV": -2.5}}, "shares_within_0.3_eV_of_the_valence_band_top_percent": {"Co 3d": 86, "F 2p": 12, "the rest": 1}, "shares_within_0.3_eV_of_the_conduction_band_bottom_percent": {"Co 3d": 87, "F 2p": 12, "the rest": 1}, "shares_of_the_highest_filled_state_percent": {"Co 3d": 81, "F 2p": 17, "Pb 6s": 1, "the rest": 1}, "shares_of_the_lowest_empty_state_percent": {"Co 3d": 90, "F 2p": 8, "Pb 6p": 1}, "other_spins_edge_below_the_valence_band_top_eV": 0.68, "other_spins_edge_above_the_conduction_band_bottom_eV": 0.02, "top_and_bottom_have_opposite_spins": true}, "ground_state": {"method": "r²SCAN+U", "program": "our DFT code", "energy_above_hull_meV_per_atom": 11, "magnetic_order": "ferrimagnetic", "kind_of_order_is_decided_in_this_method": false}, "notes_on_the_results": {"notes": ["The highest energy at which Cs 5p holds most of the states is −6.51 eV, with no empty range between that and the next filled states.", "The remaining notes are on the crystal's structure and ground state.", "The crystal's relaxation moved far from the starting structure.", "The crystal's relaxation began in space group R-3m with 18 atoms in the primitive cell, and didn't keep that symmetry.", "The magnetic order is undecided, since the lowest states are too close to rank with confidence.", "The gap depends on the order: in r²SCAN+U and on the same k-points, another state, with opposed spins and no net moment, has a gap that is 0.08 eV wider.", "The electrons with a U may settle in several states, and this is the lowest that a search found in this cell."]}, "run_times": {"this_property": ["Our DFT code, r²SCAN+U single point with density of states (18 atoms, 150 k-points, 891-point k-mesh for the density of states, spin-polarised): 15 min on 16 vCPUs (Intel Xeon)."]}}